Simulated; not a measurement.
{"formula": "C4H4Li2O6", "space_group": "C222_1", "property": "piezoelectric response", "method": {"name": "r²SCAN+rVV10, from the Berry phases and stresses of strained cells, the Born charges and the vibrations at Γ, at 0 K, with the response to a field in r²SCAN", "program": "dft", "known_error": "In our tests of r²SCAN on three crystals like wurtzite, d₃₃ was 2 to 20% from the measured one, and a soft crystal's coefficients, or those whose electrons' and atoms' parts largely cancel, can be much further off."}, "notes": ["The H nuclei's zero-point motion is left out, and can change the response greatly where a hydrogen bond is short or a group of atoms turns easily.", "The coefficients are the independent ones of one domain, in Voigt's notation, with x along a and y in the plane of a and b. e is for a held strain, and d for a free crystal. Both change sign in the inverted crystal.", "The remaining notes are on the crystal's structure and ground state.", "Another structure of this formula may hold other molecules, as an isomer does, and then isn't a form of the same compound.", "The gap in r²SCAN+rVV10 is typically 20 to 30% too narrow, by our tests."], "caution": "Some of these results are doubtful; see the notes after them.", "structure": {"cell": {"a": 5.544, "b": 9.076, "c": 11.794}, "sites": [["Li", "8c", 0.0937, 0.2062, 0.0679], ["H", "8c", 0.0799, 0.4174, 0.8399], ["H", "8c", 0.1355, 0.077, 0.6475], ["C", "8c", 0.027, 0.4709, 0.1852], ["C", "8c", 0.2056, 0.4296, 0.3763], ["O", "8c", 0.119, 0.0163, 0.1345], ["O", "8c", 0.2097, 0.3113, 0.4321], ["O", "8c", 0.21, 0.369, 0.1556]], "relaxed_in": "r²SCAN+rVV10", "starting_structure": "a measured one from the Crystallography Open Database"}, "values": {"largest_longitudinal_e_C_per_m2": 0.0, "largest_longitudinal_d_pC_per_N": 1.1, "largest_shear_d_pC_per_N": 10.7, "size_of_hydrostatic_d_pC_per_N": 0.0, "largest_longitudinal_g_mV_m_per_N": 30.9, "largest_thickness_coupling_k2_percent": 0.0, "largest_shear_thickness_coupling_k2_percent": 0.4, "largest_clamped_film_e31f_C_per_m2": 0.09, "largest_harvesting_figure_GPa": 0.21, "e_C_per_m2": {"e14": 0.09, "e25": -0.05, "e36": -0.04}, "d_pC_per_N": {"d14": 10.7, "d25": -2.5, "d36": -2.7}, "elastic_constants_GPa": {"C11": 87.2, "C12": 38.8, "C13": 27.3, "C22": 53.3, "C23": 18.5, "C33": 34.7, "C44": 8.1, "C55": 20.5, "C66": 14.9}}, "ground_state": {"method": "r²SCAN+rVV10", "program": "dft", "energy_above_hull_meV_per_atom": 134, "magnetic_order": "none"}, "notes_on_the_results": {"notes": ["The longitudinal e is largest in size along (x, y, z) = (0.58, 0.58, 0.58), at 0.00 C/m². Of that, −0.02 comes from the electrons with the atoms held, and +0.02 from the atoms' shifts.", "A plate's most nearly longitudinal thickness vibration has a coupling k² of under 0.1%, however the plate is cut. A shear thickness vibration's k² is up to 0.4%, with the normal along (x, y, z) = (0.00, 0.75, 0.67). Its motion is along (x, y, z) = (1.00, 0.00, 0.00), with an e of 0.05 C/m² in size and a stiffness at zero field of 17.4 GPa. The static permittivity along that normal is 3.7.", "In a film that its substrate holds in the plane, the transverse coefficient e₃₁,f, which is the charge on its faces for a stretch in the plane, is up to 0.09 C/m² in size, with the film's normal along (x, y, z) = (0.93, 0.29, 0.23). With that normal, e₃₁,f is +0.09 C/m² for a stretch along (x, y, z) = (−0.37, 0.65, 0.67), against −0.08 for one across that. Of the +0.09, −0.04 comes from the electrons with the atoms held, and +0.13 from the atoms' shifts, to which the vibration at 419 cm⁻¹ (69% Li and 19% O, by kinetic energy) gives +0.10. The harvesting figure e₃₁,f²/ε is up to 0.21 GPa, with the normal along (x, y, z) = (0.90, 0.37, 0.25), where the film's relative permittivity is 4.0.", "In size, the largest longitudinal d is 1.1 pC/N, along (x, y, z) = (0.58, 0.58, 0.58). The largest voltage coefficient g of a plate with electrodes on its faces, which is d over the free crystal's permittivity, both along its normal, is 30.9 mV m/N, along (x, y, z) = (0.58, 0.58, 0.57). The largest shear coefficient of any cut is 10.7 pC/N in size, with the field along a, and the shear in the plane normal to the field. The crystal isn't polar, so an equal pressure on all sides gives no polarisation.", "No total e here reaches 0.1 C/m², and two programs' values can differ by 0.02 C/m², so e and the figures that follow from it are rough.", "The lowest vibration at Γ, at 37 cm⁻¹, is too near zero to tell whether the crystal would distort.", "The remaining notes are on the crystal's structure and ground state.", "Another structure of this formula, a measured one (COD 4508049) in space group P2_1/c, lies 10 meV per atom below the crystal."]}, "run_times": {"this_property": ["r²SCAN+rVV10 finite-difference Γ-point phonons with their ground state (32 atoms, 30 k-points): 2.5 min on 16 vCPUs (AMD EPYC).", "r²SCAN DFPT permittivity and Born charges with their ground state (32 atoms, 30 k-points, further k-points of its own for the field's response): 12 s on 16 vCPUs (AMD EPYC).", "r²SCAN+rVV10 single point with Berry-phase polarisation, 7 runs (32 atoms, 75 k-points): 4 to 13 s each on 16 vCPUs, summing to 49 s.", "Together these used 57 vCPU-minutes."]}}